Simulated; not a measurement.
{"formula": "ScTaB3", "space_group": "Cmcm", "property": "plasma frequency and Fermi velocity", "method": {"name": "r²SCAN", "program": "The DFT code and BoltzTraP2 26.3.1", "known_error": "In our tests on 28 metals, its plasma frequencies missed the measured ones by 13% in the median and were mostly too high, most of all in the magnets Fe and FeSn, at 1.7 and 2.6 times the measured."}, "notes": ["BoltzTraP2 interpolated the bands from 872 irreducible k-points. The sums over the Fermi surface are at 300 K, without spin–orbit coupling. The plasma frequency is Drude's, unscreened. All electrons are taken to have one mean free path λ, which isn't calculated. Correlations that make electrons heavier are left out."], "structure": {"cell": {"a": 3.412, "b": 19.599, "c": 3.116}, "sites": [["Sc", "4c", 0, 0.0701, 0.25], ["Ta", "4c", 0, 0.7963, 0.25], ["B", "4c", 0, 0.384, 0.25], ["B", "4c", 0, 0.4773, 0.25], ["B", "4c", 0, 0.666, 0.25]], "relaxed_in": "r²SCAN", "starting_structure": "a calculated one from the Alexandria database"}, "values": {"plasma_frequency_eV": 4.8, "rms_fermi_velocity_1e5_m_per_s": 5.79, "resistivity_times_mean_free_path_1e-16_ohm_m2": 13.0, "lowest_plasma_frequency_eV": 3.92, "highest_plasma_frequency_eV": 6.12, "resistivity_times_mean_free_path_along_best_axis_1e-16_ohm_m2": 7.95, "resistivity_times_mean_free_path_along_worst_axis_1e-16_ohm_m2": 19.7}, "ground_state": {"method": "r²SCAN", "program": "dft", "energy_above_hull_meV_per_atom": 16, "magnetic_order": "none"}, "notes_on_the_results": {"notes": ["The plasma frequency is 6.12 eV along c, 4.03 along b and 3.92 along a, with a root mean square of 4.80. On their own k-mesh, these sums have 0.27 states per eV and atom at the Fermi level.", "The resistivity times λ is 7.95 × 10⁻¹⁶ Ω m² along c, 18.5 along a and 19.7 along b, with a harmonic mean of 13.0."]}, "run_times": {"this_property": ["r²SCAN single point with band energies (10 atoms, 440 k-points, bands at 134 k-points): 20 s on 4 vCPUs (AMD EPYC).", "r²SCAN single point with band energies, 4 runs (10 atoms, 440 k-points): from 9 s (bands at 345 k-points) to 21 s (bands at 872 k-points) on 16 vCPUs (AMD EPYC), summing to 52 s.", "BoltzTraP2, band interpolation and Boltzmann transport, 3 runs (10 atoms): from 6 s (4 bands, 134 irreducible k-points) to 11 s (5 bands, 872 irreducible k-points) on 4 vCPUs (AMD EPYC), summing to 24 s.", "Together these used 17 vCPU-minutes."]}}